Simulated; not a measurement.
{"formula": "Ag2SiSe3", "space_group": "Cmc2_1", "property": "band gap under pressure", "method": {"name": "r²SCAN+rVV10, from cells of slightly less and more volume with the shape and atoms relaxed, at 0 K", "program": "dft", "known_error": "In our tests of r²SCAN on nine mostly stiff crystals without moments, the gap's dE/d ln V was on average 1.0 eV from the measured one and its dE/dP 7 meV per GPa, though a soft crystal's error per GPa can be many times that."}, "notes": ["The remaining notes are on the crystal's structure and ground state.", "r²SCAN+rVV10 puts Cu's and Ag's filled d levels too high, so such a compound's gap is typically 0.6 to 1.1 eV too narrow, and can close."], "caution": "Some of these results are doubtful; see the notes after them.", "structure": {"cell": {"a": 11.922, "b": 7.333, "c": 6.635}, "sites": [["Ag", "8b", 0.1435, 0.1347, 0], ["Si", "4a", 0, 0.3433, 0.4625], ["Se", "4a", 0, 0.3645, 0.8232], ["Se", "8b", 0.1601, 0.2025, 0.3851]], "relaxed_in": "r²SCAN+rVV10", "starting_structure": "a calculated one, made by putting other elements into a structure from the Materials Project or the Crystallography Open Database and relaxing it with the learned potential PET-OMat"}, "values": {"gap_slope_with_pressure_meV_per_GPa": 3.3, "gap_slope_with_log_volume_eV": -0.14, "least_direct_gap_slope_with_log_volume_eV": -1.93, "hydrostatic_bulk_modulus_GPa": 43.6}, "ground_state": {"method": "r²SCAN+rVV10", "program": "dft", "energy_above_hull_meV_per_atom": 40, "band_gap_eV": 0.92, "magnetic_order": "none"}, "notes_on_the_results": {"notes": ["With 2% less and more volume (steps of 0.02 in ln V), and the shape and atoms relaxed, the pressure changes by +0.88 and −0.87 GPa, which is a bulk modulus of 43.6 GPa. Each 1% of volume changes a by 0.79%, b by −0.07% and c by 0.27%.", "The r²SCAN+rVV10 gap changes by 0 meV when squeezed and by −6 meV when stretched, so dE/d ln V is −0.14 eV and dE/dP is 3.3 meV per GPa. The two sides differ, so that slope is rough.", "The least direct gap changes by +37 meV when squeezed and by −41 meV when stretched, so its dE/d ln V is −1.93 eV and its dE/dP is 44.3 meV per GPa.", "A slope of under 1 eV in the volume is within the method's error, so even its sign is unsure.", "The remaining notes are on the crystal's structure and ground state.", "Another structure of this formula, one built by analogy with a form of Ag₂SiS₃, in space group P2_1/c, lies 18 meV per atom below the crystal."]}, "run_times": {"this_property": ["r²SCAN+rVV10 relaxation in a fixed cell, 8 runs (12 atoms, 150 k-points): from 16 s (3 steps) to 37 s (5 steps) on 16 vCPUs (AMD EPYC), summing to 3.7 min.", "r²SCAN+rVV10 single point with band energies, 3 runs (12 atoms, 96 k-points, bands at 40 k-points): 11 to 13 s each on 16 vCPUs (AMD EPYC), summing to 35 s.", "Together these used 68 vCPU-minutes."]}}